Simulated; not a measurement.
{"formula": "Y4CuC2S", "space_group": "P-6m2", "property": "plasma frequency and Fermi velocity", "method": {"name": "r²SCAN", "program": "The DFT code and BoltzTraP2 26.3.1", "known_error": "In our tests on 28 metals, its plasma frequencies missed the measured ones by 13% in the median and were mostly too high, most of all in the magnets Fe and FeSn, at 1.7 and 2.6 times the measured."}, "notes": ["BoltzTraP2 interpolated the bands from 111 irreducible k-points. The sums over the Fermi surface are at 300 K, without spin–orbit coupling. The plasma frequency is Drude's, unscreened. All electrons are taken to have one mean free path λ, which isn't calculated. Correlations that make electrons heavier are left out."], "values": {"plasma_frequency_eV": 2.05, "rms_fermi_velocity_1e5_m_per_s": 3.41, "resistivity_times_mean_free_path_1e-16_ohm_m2": 39.8, "lowest_plasma_frequency_eV": 1.3, "highest_plasma_frequency_eV": 2.34, "resistivity_times_mean_free_path_along_best_axis_1e-16_ohm_m2": 30.8, "resistivity_times_mean_free_path_along_worst_axis_1e-16_ohm_m2": 96.3}, "structure": {"cell": {"a": 3.691, "c": 13.155}, "sites": [["Y", "2g", 0, 0, 0.3573], ["Y", "2h", "1/3", "2/3", 0.1538], ["Cu", "1a", 0, 0, 0], ["C", "2i", "2/3", "1/3", 0.2544], ["S", "1d", "1/3", "2/3", 0.5]], "relaxed_in": "r²SCAN", "starting_structure": "a calculated one from the Open Quantum Materials Database"}, "ground_state": {"method": "r²SCAN", "program": "dft", "energy_above_hull_meV_per_atom": 88, "magnetic_order": "none"}, "notes_on_the_results": {"notes": ["The plasma frequency is 2.34 eV in the ab plane and 1.30 along c, with a root mean square of 2.05. On their own k-mesh, these sums have 0.27 states per eV and atom at the Fermi level.", "The resistivity times λ is 30.8 × 10⁻¹⁶ Ω m² in the ab plane and 96.3 along c, with a harmonic mean of 39.8."]}, "run_times": {"this_property": ["r²SCAN single point with band energies, 2 runs (8 atoms, 363 k-points): 18 s (bands at 63 k-points) and 20 s (bands at 111 k-points) on 4 vCPUs (AMD EPYC).", "r²SCAN single point with band energies (8 atoms, 363 k-points, bands at 320 k-points): 13 s on 16 vCPUs (AMD EPYC).", "BoltzTraP2, band interpolation and Boltzmann transport, 2 runs (8 atoms, 3 bands): 3 s (111 irreducible k-points) and 4 s (63 irreducible k-points) on 4 vCPUs (Intel Xeon).", "Together these used 6.5 vCPU-minutes."]}}